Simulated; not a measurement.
{"formula": "SrSc4O6", "space_group": "Cmcm", "property": "relaxed structure and formation energy", "method": {"name": "r²SCAN", "program": "dft", "known_error": "On oxides and halides in our tests, it missed measured formation enthalpies by 0.07 eV per atom and volumes by 1% on average. Its competing phases and elements may have used any of our builds. Put on one zero, their energies agreed within 0.13 meV per atom in nine of ten, but about one magnetic run in fifty ended in another state."}, "notes": ["A learned potential took the relaxation's first steps, and DFT finished it. No distortion of lower symmetry was looked for, except any that an order of spins or orbitals brings, so the crystal may be unstable against one.", "The hull is built from a list of measured and predicted phases of these elements, in the same method. Most of those were relaxed by a learned potential and then loosely by DFT, which in a few left the potential's cell as it was.", "In our tests the cohesive energies of 22 transition metals missed by 0.4 eV per atom on average, and a compound carries its elements' errors in proportion.", "The states at the Fermi level are averaged over about 0.1 eV.", "A label such as Sc1 counts that element's sites, in the structure's order.", "The formation energy is relative to fcc Sr (ferromagnetic in r²SCAN, unlike the real metal; the moments lower that metal by about 8 meV per Sr atom), hcp Sc (ferromagnetic in r²SCAN, unlike the real metal; the moments lower that metal by about 40 meV per Sc atom) and O₂ molecules.", "Our list of phases has no other structure of this formula, so none was compared."], "structure": {"cell": {"a": 3.161, "b": 10.436, "c": 16.064}, "sites": [["Sr", "4c", 0, 0.1549, 0.25], ["Sc", "8f", 0, 0.0986, 0.6319], ["Sc", "8f", 0, 0.363, 0.5421], ["O", "4a", 0, 0, 0], ["O", "4c", 0, 0.8331, 0.25], ["O", "8f", 0, 0.2722, 0.0853], ["O", "8f", 0, 0.4655, 0.6531]], "relaxed_in": "r²SCAN", "before_relaxation": {"source": "a calculated one from the Alexandria database", "space_group": "Cmcm", "cell": {"a": 3.184, "b": 10.531, "c": 16.198}, "sites": [["Sr", "4c", 0, 0.1544, 0.25], ["Sc", "8f", 0, 0.0992, 0.632], ["Sc", "8f", 0, 0.3632, 0.5424], ["O", "4a", 0, 0, 0], ["O", "4c", 0, 0.8322, 0.25], ["O", "8f", 0, 0.2717, 0.0851], ["O", "8f", 0, 0.4659, 0.6531]]}}, "values": {"formation_energy_eV_per_atom": -3.429, "energy_above_hull_meV_per_atom": 78, "cohesive_energy_eV_per_atom": 6.61, "band_gap_eV": 0.0, "states_at_fermi_level_per_eV_per_atom": 0.33, "unenhanced_sommerfeld_coefficient_mJ_per_K2_per_mol_of_atoms": 0.77, "density_g_per_cm3": 4.55, "volume_Å3_per_atom": 12.05, "magnetic_order": "none", "dimensions_of_bonding": 3, "is_polar": false, "nearest_neighbours_Å": {"Sc–O": 2.03, "Sr–O": 2.44}, "neighbours": {"Sr": "8 O (2 at 2.44, 4 at 2.55 and 2 at 2.92 Å) [1 more O at 3.36 Å]", "Sc1": "6 O at 2.03 to 2.36 Å [ScO₆ octahedron, uneven bonds, angles 82 to 96°]", "Sc2": "6 O at 2.08 to 2.26 Å [ScO₆ octahedron, angles 86 to 93°]", "O1": "6 Sc (4 at 2.24 and 2 at 2.36 Å)", "O2": "2 Sc at 2.03 Å (139° apart) and 2 Sr at 2.44 Å", "O3": "5 Sc (2 at 2.21, 2 at 2.23 and 1 at 2.26 Å) and 1 Sr at 2.92 Å", "O4": "3 Sc (1 at 2.08 and 2 at 2.13 Å) and 2 Sr at 2.55 Å"}, "shortest_distances_of_other_pairs_Å": {"Sc–Sc": 3.11, "Sr–Sr": 3.16, "Sr–Sc": 3.25}, "lowest_mixture_of_other_formulas": [{"formula": "Sc2O3", "space_group": "Ia-3", "share_of_atoms": 0.909, "formation_energy_eV_per_atom": -3.857, "structure_is_from": "the Materials Project"}, {"formula": "Sr", "share_of_atoms": 0.091}], "energy_above_that_mixture_meV_per_atom": 78}, "notes_on_the_results": {"notes": ["Through its 8 O, Sr shares faces with 2 Sr, edges with 10 Sc, and corners with 6 Sc. Through its 6 O, Sc1 shares edges with 3 Sr and 7 Sc, and corners with 2 Sr and 4 Sc (Sc–O–Sc 139 to 180°). Through its 6 O, Sc2 shares edges with 2 Sr and 10 Sc, and corners with 1 Sr and 4 Sc (Sc–O–Sc 178 to 180°).", "No lower state came from starting with parallel or opposed spins."]}, "run_times": {"relaxation_and_ground_state": ["The learned potential PET-MAD, first guess at the structure, which DFT may not use (22 atoms): 10 s on 4 vCPUs (AMD EPYC).", "r²SCAN single point, 2 runs (22 atoms): 17 s (96 k-points, light settings) and 22 s (40 k-points, spin-polarised) on 4 vCPUs (AMD EPYC).", "r²SCAN single point, 9 runs: from 10 s (22 atoms, 96 k-points, spin-polarised, light settings) to 34 s (44 atoms, 48 k-points, spin-polarised, light settings) on 16 vCPUs (AMD EPYC), summing to 2.7 min.", "r²SCAN relaxation, 2 runs (22 atoms): 22 s (160 k-points, 6 steps) and 34 s (441 k-points, 4 steps) on 16 vCPUs (AMD EPYC).", "r²SCAN single point with band energies (22 atoms, 216 k-points, bands at 170 k-points): 25 s on 16 vCPUs (AMD EPYC).", "Together these used 68 vCPU-minutes."]}}